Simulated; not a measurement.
{"formula": "MgScO(BO3)", "space_group": "Pnma", "property": "Bader charges", "method": {"name": "r²SCAN, with Bader's analysis of the density", "program": "our DFT code", "known_error": "In our tests on over 100 crystals, our DFT code's and VASP's mean charges of an element differed by 0.01 e in the median, and by about 0.3 e at most, in perchlorates, where our DFT code's match a calculation with all the electrons."}, "notes": ["Sites are numbered by element in the order of the structure's list, and are given only where an element's atoms differ by 0.05 e or more.", "A Bader charge is not an oxidation state: in a salt it's usually smaller, and in an alloy it also counts how the atoms share the space.", "Our own script averages the atoms' charges, and gives any maximum of the density on a bond between two like atoms of a non-metal or metalloid to those atoms.", "The remaining notes are on the crystal's structure and ground state.", "The gap in r²SCAN is typically 20 to 30% too narrow, by our tests."], "caution": "The crystal's structure or ground state is in some doubt; see the notes after the results.", "values": {"mean_charges_e": {"Mg": 1.77, "Sc": 2.1, "B": 2.41, "O": -1.57}, "charges_of_unlike_sites_e": {"O1": -1.39, "O2": -1.66, "O3": -1.61, "O4": -1.62}, "mean_basin_volumes_Å3": {"Mg": 4.8, "Sc": 8.3, "B": 1.6, "O": 14.2}}, "structure": {"cell": {"a": 9.483, "b": 3.23, "c": 9.336}, "sites": [["Mg", "4c", 0.0961, 0.25, 0.1889], ["Sc", "4c", 0.112, 0.25, 0.5887], ["B", "4c", 0.1785, 0.25, 0.8759], ["O", "4c", 0.0139, 0.25, 0.3878], ["O", "4c", 0.0367, 0.25, 0.8502], ["O", "4c", 0.234, 0.25, 0.0129], ["O", "4c", 0.2655, 0.25, 0.756]], "relaxed_in": "r²SCAN", "starting_structure": "a calculated one from the Open Quantum Materials Database"}, "ground_state": {"method": "r²SCAN", "program": "our DFT code", "energy_above_hull_meV_per_atom": 0, "magnetic_order": "none"}, "notes_on_the_results": {"notes": ["The remaining notes are on the crystal's structure and ground state.", "Learned potentials relaxed some other structures of this formula and put them higher, and DFT didn't calculate them, so one may still be lower."]}, "run_times": {"this_property": ["Our DFT code, r²SCAN single point with Bader charges (28 atoms, 144 k-points): 13 s on 16 vCPUs (AMD EPYC)."]}}